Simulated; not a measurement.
{"property": "core-level binding energies and their shifts (XPS)", "surface": "TiN(111), with a full layer of NH in the places of the next N", "species": "NH2 (amino radical), adsorbed whole. Its N is bonded to 1 Ti of the surface. Within the slab 3 Ti–N bonds opened.", "structure_from": "r²SCAN+rVV10 in our DFT code relaxed it, after a search with a learned potential. It's the lowest structure found in which the adsorbate stays whole, but the search also met a lower product of a reaction. In that functional it lies at -1.74 eV from the clean slab and the free adsorbate.", "series": ["Core levels after adsorption of NHx on TiN(111), with a full layer of NH in the places of the next N, changing the number of H", "Core levels after adsorption of the radicals CH3, NH2, OH and F on TiN(111), with a full layer of NH in the places of the next N, changing the element", "Core levels after adsorption of NH2 on NHx-ended nitrides, changing the nitride", "Core levels after adsorption of NH2 on TiN(111), changing how the surface is ended"], "slab": "The slab was cut from the bulk crystal, with 7 atomic layers, of which 4 are Ti. The lowest 3 are held at the bulk's places. A held layer of O covers its back. Here its cell has 48 Ti, 49 N, 14 H and 12 O in all, on 0.93 nm², which makes 1.08 of the added species per nm². The full, ordered layer is an idealised ending.", "definition": "A binding energy is the energy that takes one electron out of that atom's core shell, with the other electrons relaxed and the nuclei held, as in the main line of an X-ray photoelectron spectrum (XPS). It counts from the Fermi level. For a shift from a gas, the clean face's work function is added. A shift is this line less the other, so that a positive one is a higher binding energy. Its initial-state part is the change in the depth of the shell's Kohn–Sham level without a hole, and its final-state part is the rest, which is negative where the hole is better screened. Satellites, multiplets and vibrations are left out.", "method": "Plane-wave PAW DFT in VASP 6.6.1, in r²SCAN, RPBE and PBEsol, all on that one structure, with a cutoff of 450 eV, real-space projectors, Gaussian smearing of 0.15 eV, a shifted 3×3 mesh, and the Coulomb kernel cut off across the vacuum. The PAW files are Ti_sv, N_GW, H and O. Each energy is the difference of two self-consistent total energies, with and without the hole (ΔSCF). The hole is spherical and has no spin, and the rest of the core is frozen. The runs have no spin. The electron goes to the Fermi level. Our own classical correction, for a charge and its mirror image with the calculated dipole, takes out the repulsion of the hole's periodic images. Charges are Bader's, from critic2, and count the hole's own. They're only a rough guide to a shift, since a hole makes its atom's basin swell, and the border between two atoms of one element moves easily. So a species' gain of Bader electrons overstates what the hole draws from the slab, most of all where its atom is bonded to the surface. A bond here is a distance within about 0.4 Å of the sum of two covalent radii.", "scale": "The calculation gives only differences, so each functional is made to match one measured line of each element, which no shift depends on: N 1s at 405.52 eV in NH3 gas (as given by Jana and Herbert, 2023); Ti 2p3/2 at 453.8 eV from the Fermi level in titanium (as given by the X-Ray Data Booklet).", "known_errors": "Our lab check was on faces of metals, clean and with atoms or small molecules. r²SCAN missed 19 measured shifts of the substrate's own top atoms by 0.07 eV on average, or 20% of their mean size (RPBE by 0.06 eV and PBEsol by 0.06 eV), and by 0.1 at most, and had the right sign in 15 of the 15 of 0.2 eV or more. It missed 34 binding energies by 0.20 eV on average, or 0.05% (RPBE by 0.26 eV and PBEsol by 0.27 eV), and by 0.7 at most. In a change of those from one species or surface to another it missed by 0.29 eV, or 23% of the changes' mean size. That met our own marks. It had no case like this one, with such a species on this sort of substrate, so these values' errors may be larger. The scale of Ti is set in a metallic crystal, and carries over to other materials less well. On such scales r²SCAN's binding energies of gases were off from measurements by -0.1 to +0.1 eV for Sn, -1.2 to -0.3 eV for Ti, -1.1 to -0.3 eV for Cr, +0.3 to +0.4 eV for Fe and +0.2 to +0.9 eV for Co (at most 0.3%), and no other element was tested. A distance between such a line and another element's has that error too, and shifts between like compounds should be surer. On the molecules by which we chose the PAW files, r²SCAN's shifts differed on average from those of all-electron PySCF, whose whole core relaxes, by 0.04 eV for N (1%; 8 molecules; 0.02 eV in the final-state part alone) and 0.09 eV for Ti (3%; 3 molecules; 0.10 eV in the final-state part alone). In tests on Al, Cu or Ru, a line moved by 0.02 eV on average and 0.07 at most with the holes twice as far apart, at the same coverage (6 holes, in PBEsol); by 0.01 eV on average and 0.02 at most with a finer k-mesh (6 holes, in PBEsol); by 0.04 eV on average and 0.14 at most with a cutoff of 600 eV and exact projectors (6 holes, in r²SCAN). At the top of a tall species the holes' distance moved one by 0.11 eV. No thicker slab of a metal was tested. No shift of a surface species from a free molecule was checked against measurements, and such a one also has the error of the face's vacuum level. The lines are for this coverage, and include the field of the species in the other cells. In three PBEsol tests outside metals, a quarter of the coverage moved a line by 0.14 to 0.37 eV, or 14 to 27% of the species' change to the vacuum level. A line also depends on its structure: bonds 0.02 Å shorter moved one molecule's Hf 4f by 0.22 eV.", "substrate": {"about": "Its own lines are of a hole in a supercell of 128 atoms of the bulk crystal, at the slab's calculated lattice. The scales' crystals have lattices of their own, so even a pure metal's line can differ a little from the one that sets its scale.", "binding_energy_eV": {"Ti 2p3/2": {"r²SCAN": 454.73, "RPBE": 454.75, "PBEsol": 454.76}, "N 1s": {"r²SCAN": 397.22, "RPBE": 397.22, "PBEsol": 397.43}}, "clean_face's_work_function_eV": {"r²SCAN": 2.43, "RPBE": 2.39, "PBEsol": 2.54}, "work_function_with_the_species_in_r²SCAN_eV": 2.31}, "lines": [{"line": "N 1s", "atom": "N1", "which_is": "N in NH2, bonded to 2 H, and to Ti of the surface", "atoms_like_it_with_itself": 1, "bond_lengths_ang": {"H": [1.01, 1.01], "surface Ti": [1.92]}, "height_over_the_clean_face's_outermost_heavy_atom_ang": 2.6, "doubt": "With a hole in every cell the work function is under 2 eV, so the species probably draws too many electrons. In one such test, putting the holes twice as far apart cut those by 30%, and the line by 0.11 eV.", "binding_energy_eV": {"r²SCAN": 398.87, "RPBE": 398.63, "PBEsol": 398.76}, "shifts": [{"from": "the substrate's own line", "eV": {"r²SCAN": 1.65, "RPBE": 1.41, "PBEsol": 1.33}, "initial-state_part_in_r²SCAN_eV": -0.14, "final-state_part_in_r²SCAN_eV": 1.79}, {"from": "free NH3's N bonded to 3 H", "eV": {"r²SCAN": -4.22, "RPBE": -4.51, "PBEsol": -4.22}, "initial-state_part_in_r²SCAN_eV": -0.68, "final-state_part_in_r²SCAN_eV": -3.54}], "in_r²SCAN": {"bader_charge_without_and_with_the_hole_e": [-1.39, -1.35], "species'_gain_of_bader_electrons_with_the_hole": 0.66, "correction_for_the_hole's_images_already_included_eV": 0.0}}, {"line": "Ti 2p3/2", "atom": "Ti2", "which_is": "surface Ti bonded to 3 N, and to N of the species", "atoms_like_it_with_itself": 1, "bond_lengths_ang": {"N": [1.91, 1.91, 1.93], "species N": [1.92]}, "height_over_the_clean_face's_outermost_heavy_atom_ang": 0.7, "binding_energy_eV": {"r²SCAN": 455.59, "RPBE": 455.47, "PBEsol": 455.41}, "shifts": [{"from": "the substrate's own line", "eV": {"r²SCAN": 0.86, "RPBE": 0.71, "PBEsol": 0.65}, "initial-state_part_in_r²SCAN_eV": 0.51, "final-state_part_in_r²SCAN_eV": 0.35}], "in_r²SCAN": {"bader_charge_without_and_with_the_hole_e": [2.09, 1.73], "correction_for_the_hole's_images_already_included_eV": 0.0}}], "agreement_of_the_functionals": {"shifts_whose_sign_they_agree_on": 3, "shifts_whose_sign_they_disagree_on": 0, "their_mean_span": "0.27 eV, or 12% of the shifts' mean size"}, "clean_face's_top_atoms'_binding_energies_in_r²SCAN_eV": ["N bonded to H and 3 Ti, 0.0 Å deep: 396.56", "Ti bonded to 6 N, 1.1 Å deep: 454.92", "N bonded to 6 Ti, 2.3 Å deep: 397.12", "Ti bonded to 6 N, 3.5 Å deep: 454.71"], "structure": {"about": "In Å, with z along the outward normal. The atoms with lines are numbered, and the rest of the species and the slab's nearest atoms follow.", "cell_ang": [[10.347, 0.0, 0.0], [-5.174, 8.961, 0.0], [0.0, 0.0, 23.0]], "atoms": ["N1 0.00 0.00 0.00", "Ti2 -0.02 -0.03 -1.92", "H 0.69 -0.45 0.59", "H -0.72 0.40 0.59", "N 1.81 -0.05 -2.47", "N -0.95 1.54 -2.47", "N -0.94 -1.63 -2.48", "H 2.42 -0.04 -1.66", "H -1.24 2.08 -1.66", "H -1.25 -2.16 -1.66", "H 1.68 2.91 -1.63", "Ti 0.00 2.91 -3.76", "Ti 2.52 1.46 -3.76", "H -3.48 -0.06 -1.63", "Ti -2.60 1.41 -3.75", "H 1.69 -3.05 -1.63", "Ti 2.52 -1.55 -3.75", "Ti -2.60 -1.50 -3.75", "Ti 0.00 -3.00 -3.75", "N 0.85 1.47 -4.96", "N -1.79 -0.05 -4.96", "N 0.85 -1.57 -4.96", "N 1.70 2.95 -2.64", "N -3.49 -0.05 -2.64", "N 1.70 -3.05 -2.64"]}, "run_times": ["the ground state of a slab in VASP, in PBEsol and then RPBE and then r²SCAN (123 atoms): 2,757 s on 16 vCPUs (AMD EPYC).", "a core hole of a slab in VASP, in PBEsol and then RPBE and then r²SCAN, 2 runs (123 atoms): 2,763 to 3,624 s each on 16 vCPUs (AMD EPYC, Intel Xeon)."]}